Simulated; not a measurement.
{"formula": "GaAlAs2", "space_group": "R3m", "property": "point defect", "of": {"defect": "C on As's site", "site": ["As", "3a", 0, 0, 0.125]}, "method": {"name": "HSE06 supercell at one k-point, with the atoms held where r²SCAN left them after a search in PBEsol, and corrected for its size", "program": "VASP 6.6.1, with our DFT code for the band gap and the permittivities, and pydefect 0.10.1 for the correction", "known_error": "Only two deep acceptors' levels were checked, which were 0.06 and 0.13 eV deeper than measured."}, "notes": ["Charges from +1 to −1 were calculated, in a supercell of 48 atoms whose images lie 10.6 Å apart. There, at one mean-value k-point, away from Γ, VASP relaxed nine defect structures with PBEsol, and then, with r²SCAN, the best at each charge that the defect held. A relaxation stops, often at its first step in the second functional, once it is predicted to gain under 4 meV more in the first or 8 meV in the second, and that gain is counted. One that runs out of steps may have up to 50 meV left. The size correction (after Kumagai and Oba) uses a static permittivity of 11.7 to 11.8 by axis. Of two sites it is on the one that is lowest at a charge of −1, by 0.40 eV in PBEsol. Its other charges were started only there, and on another site its levels may differ.", "Only the nearest neighbours are listed, so longer bonds may be left out.", "A shallow level's depth isn't the hybrid's own, since the model takes its mass and permittivity from the study in r²SCAN.", "The remaining notes are on the crystal's structure and ground state.", "The gap in r²SCAN is typically 20 to 30% too narrow, by our tests."], "caution": "Some of these results are doubtful; see the notes after them.", "structure": {"cell": {"a": 4.012, "c": 19.652}, "sites": [["Ga", "3a", 0, 0, 0], ["Al", "3a", 0, 0, 0.4995], ["As", "3a", 0, 0, 0.125], ["As", "3a", 0, 0, 0.6247]], "relaxed_in": "r²SCAN", "starting_structure": "a calculated one from the Materials Project"}, "values": {"host_band_gap_eV": 1.72, "stable_charges": [0, -1], "transition_levels": [{"charges": "0/-1", "above_valence_band_eV": 0.04, "below_conduction_band_eV": 1.67, "kind": "shallow acceptor"}]}, "ground_state": {"method": "r²SCAN", "program": "our DFT code", "energy_above_hull_meV_per_atom": 3, "magnetic_order": "none"}, "notes_on_the_results": {"notes": ["VASP then ran HSE06 on two of the defect's structures and on the perfect cell, with the atoms held. Those are the states that were stable in r²SCAN or might become so, and the hybrid hasn't tested any other charge. The valence-band top is the perfect cell's highest level, moved by r²SCAN's step from its k-point to the true top, and the gap of 1.7 eV is HSE06's by our DFT code.", "As the Fermi level rises through the gap, the defect's charge goes from 0 to −1. (0/−1) is shallow: no deeper state of its hole was found, and a hydrogen-like model with a calculated band mass of 0.43 free-electron masses binds it by roughly 0.042 eV. No positive state was found to be stable in the gap.", "Counting from the valence-band top, the study from r²SCAN's energies, in the same gap, has (0/−1) shallow, about 0.042 eV from the valence-band top by a hydrogen-like model.", "At a charge of −1, it has 3 Al at 2.02 Å and 1 Ga at 2.05 Å, where As had 3 Al at 2.45 Å and 1 Ga at 2.46 Å.", "In HSE06 some of the charge is in a band at a charge of 0, so that state is left out.", "These further numbers aren't settled. A state at a charge of 0 isn't counted, since some of the charge is in a band. If it is counted, then by HSE06's own states, at 0 and −1, (0/−1) lies 0.23 eV above the valence-band top. The energy of so spread a hole depends on the cell. At its one k-point, the perfect crystal's highest filled level lies 0.11 eV below the valence-band top, and the hole gains up to 0.12 eV by exchange with itself."]}, "run_times": {"this_property": ["Our DFT code, r²SCAN single point (4 atoms, 108 k-points): 4 s on 4 vCPUs (AMD EPYC).", "Our DFT code, HSE06 single point with band energies (4 atoms, 196 k-points, bands at 1 k-point): 27 s on 16 vCPUs (AMD EPYC).", "Our DFT code, r²SCAN single point with band energies (4 atoms, 196 k-points, bands at 4 k-points): 8 s on 4 vCPUs (AMD EPYC).", "Our DFT code, r²SCAN DFPT Γ-point phonons, permittivity and Born charges with their ground state (4 atoms, 256 k-points, 864-point k-mesh for the density and further k-points of its own for the field's response): 47 s on 4 vCPUs (AMD EPYC 9R45).", "pydefect, finite-size charge corrections, 9 runs: 2 to 3 s each on 4 vCPUs, summing to 21 s.", "Its runs, timed or not, include those on the perfect crystal, and the semilocal search for the defect's structures."]}}